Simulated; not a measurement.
{"formula": "C17H11CoN3O4", "space_group": "Pc", "property": "one free layer's structure and bands, and the energy to peel it off the crystal", "method": {"name": "r²SCAN+rVV10, with HSE06 for the gap that is marked so", "program": "dft", "known_error": "Layers with moments or a Hubbard U are all but untested against measurement, and in our tests of r²SCAN+rVV10 on others its exfoliation energies lay within the wide scatter of measurements for three crystals and 35% under the one measurement for a fourth, the gaps of 11 monolayers were on average a fifth narrower than tunnelling spectra give on a substrate (which itself narrows them), and the ionisation energies of three dichalcogenides were within 0.15 eV of the usual values on a substrate, so that with the narrow gaps their affinities came out 0.4 to 0.6 eV too large, while wide-gap BN's ionisation energy was 1.5 eV too small. Those tests were all without HSE06."}, "notes": ["Energies are for each Å² that the layer has in the crystal.", "Here k is in the reciprocal vectors of the layer's cell.", "The layer's values leave out spin–orbit coupling.", "The free layer keeps the order of spins that it has within the crystal, and no other was tried.", "The shortest contact between the crystal's layers is H–H.", "The layer was relaxed with about 14 Å of vacuum between its images, keeping its symmetry, and wasn't tested for distortions or unstable vibrations.", "The space group and the ground state are the bulk crystal's, as are the sizes of the errors in the later notes, though their warnings about the method hold for the layer too.", "The remaining notes are on the crystal's structure and ground state.", "Without a U, the gap in r²SCAN+rVV10 of a compound with moments on an open d shell can be several times too narrow.", "r²SCAN+rVV10 can choose the wrong magnetic order, or give one to a crystal that really has none."], "caution": "Some of these results are doubtful; see the notes after them.", "structure": {"free_layer": {"layer_group_in_its_standard_setting": "p11a", "cell": {"a": 7.4, "b": 12.012, "gamma": 94.31}, "columns": ["element", "x", "y", "height_Å", "moment_within_its_sphere_μB"], "atoms": [["Co", 0.6463, 0.5313, -1.644, 2.53], ["Co", 0.1463, 0.0313, 1.644, 2.53], ["C", 0.3071, 0.3619, -5.318, 0.0], ["C", 0.2965, 0.4723, -4.945, 0.0], ["C", 0.436, 0.3, -4.718, 0.0], ["C", 0.4143, 0.5185, -3.972, 0.0], ["C", 0.278, 0.7042, -3.833, 0.0], ["C", 0.5484, 0.3514, -3.758, 0.0], ["C", 0.4136, 0.6348, -3.51, 0.0], ["C", 0.2889, 0.8123, -3.333, 0.0], ["C", 0.4355, 0.8487, -2.544, 0.0], ["C", 0.564, 0.7736, -2.247, 0.0], ["C", 0.8575, 0.3354, -0.956, 0.0], ["C", 0.9154, 0.6333, -0.63, 0.0], ["C", 0.8872, 0.2264, -0.626, 0.0], ["C", 0.5589, 0.3105, -0.285, 0.0], ["C", 0.2689, 0.5359, -0.154, 0.0], ["C", 0.7452, 0.1569, -0.112, 0.0], ["C", 0.077, 0.7002, -0.069, 0.0], ["C", 0.5769, 0.2002, 0.069, 0.0], ["C", 0.2452, 0.6569, 0.112, 0.0], ["C", 0.7689, 0.0359, 0.154, 0.0], ["C", 0.0589, 0.8105, 0.285, 0.0], ["C", 0.3872, 0.7264, 0.626, 0.0], ["C", 0.4154, 0.1333, 0.63, 0.0], ["C", 0.3575, 0.8354, 0.956, 0.0], ["C", 0.064, 0.2736, 2.247, 0.0], ["C", 0.9355, 0.3487, 2.544, 0.0], ["C", 0.7889, 0.3123, 3.333, 0.0], ["C", 0.9136, 0.1348, 3.51, 0.0], ["C", 0.0485, 0.8514, 3.758, 0.0], ["C", 0.778, 0.2041, 3.833, 0.0], ["C", 0.9143, 0.0185, 3.972, 0.0], ["C", 0.936, 0.8, 4.718, 0.0], ["C", 0.7965, 0.9723, 4.945, 0.0], ["C", 0.8071, 0.8619, 5.318, 0.0], ["O", 0.9238, 0.5895, -1.781, 0.04], ["O", 0.3955, 0.5146, -0.947, 0.05], ["O", 0.6646, 0.9661, -0.415, 0.0], ["O", 0.2702, 0.1255, -0.029, 0.04], ["O", 0.7702, 0.6255, 0.029, 0.04], ["O", 0.1646, 0.4661, 0.415, 0.0], ["O", 0.8955, 0.0146, 0.947, 0.05], ["O", 0.4238, 0.0895, 1.781, 0.04], ["N", 0.5386, 0.4576, -3.39, 0.03], ["N", 0.5529, 0.6691, -2.703, 0.03], ["N", 0.696, 0.3773, -0.791, 0.03], ["N", 0.196, 0.8773, 0.791, 0.03], ["N", 0.0529, 0.1691, 2.703, 0.03], ["N", 0.0386, 0.9576, 3.39, 0.03], ["H", 0.2156, 0.3247, -6.066, 0.0], ["H", 0.1977, 0.5221, -5.403, 0.0], ["H", 0.4485, 0.2134, -4.971, 0.0], ["H", 0.1621, 0.6734, -4.419, 0.0], ["H", 0.1819, 0.8667, -3.541, 0.0], ["H", 0.6491, 0.3061, -3.245, 0.0], ["H", 0.4504, 0.9312, -2.105, 0.0], ["H", 0.6755, 0.7979, -1.582, 0.0], ["H", 0.965, 0.3922, -1.35, 0.0], ["H", 0.0204, 0.1962, -0.759, 0.0], ["H", 0.4304, 0.3473, -0.183, 0.0], ["H", 0.9304, 0.8472, 0.183, 0.0], ["H", 0.5204, 0.6962, 0.759, 0.0], ["H", 0.465, 0.8922, 1.35, 0.0], ["H", 0.1755, 0.2979, 1.582, 0.0], ["H", 0.9504, 0.4312, 2.105, 0.0], ["H", 0.1491, 0.8061, 3.245, 0.0], ["H", 0.6819, 0.3666, 3.541, 0.0], ["H", 0.6621, 0.1734, 4.419, 0.0], ["H", 0.9485, 0.7134, 4.971, 0.0], ["H", 0.6977, 0.0221, 5.403, 0.0], ["H", 0.7156, 0.8247, 6.066, 0.0]], "relaxed_in": "r²SCAN+rVV10"}, "bulk_crystal": {"cell": {"a": 7.526, "b": 9.268, "c": 12.096, "beta": 122.24}, "sites": [["Co", "2a", 0.0005, 0.2481, 0.0012], ["C", "2a", 0.0241, 0.298, 0.4646], ["C", "2a", 0.1416, 0.0843, 0.2544], ["C", "2a", 0.1525, 0.2457, 0.5907], ["C", "2a", 0.1774, 0.4849, 0.6693], ["C", "2a", 0.1762, 0.0945, 0.9166], ["C", "2a", 0.2308, 0.3405, 0.6955], ["C", "2a", 0.2717, 0.006, 0.8585], ["C", "2a", 0.4134, 0.1521, 0.2307], ["C", "2a", 0.4827, 0.0184, 0.8978], ["C", "2a", 0.5532, 0.0632, 0.3322], ["C", "2a", 0.6069, 0.3438, 0.5846], ["C", "2a", 0.625, 0.4927, 0.5825], ["C", "2a", 0.637, 0.1073, 0.0136], ["C", "2a", 0.7109, 0.2733, 0.7045], ["C", "2a", 0.746, 0.4336, 0.1997], ["C", "2a", 0.8453, 0.4885, 0.816], ["C", "2a", 0.9781, 0.4449, 0.4458], ["O", "2a", 0.0284, 0.042, 0.9245], ["O", "2a", 0.2393, 0.2222, 0.9528], ["O", "2a", 0.6602, 0.0773, 0.1203], ["O", "2a", 0.735, 0.2044, 0.9924], ["N", "2a", 0.0555, 0.4634, 0.048], ["N", "2a", 0.2089, 0.1608, 0.1894], ["N", "2a", 0.8269, 0.344, 0.8171], ["H", "2a", -0.024, 0.0917, 0.2197], ["H", "2a", 0.1898, 0.1317, 0.6052], ["H", "2a", 0.2329, 0.4361, 0.2472], ["H", "2a", 0.3293, 0.3038, 0.7955], ["H", "2a", 0.4632, 0.2146, 0.1766], ["H", "2a", 0.5145, 0.2816, 0.4957], ["H", "2a", 0.5482, 0.4469, -0.0082], ["H", "2a", 0.7145, 0.0556, 0.3581], ["H", "2a", 0.7023, 0.1569, 0.7106], ["H", "2a", 0.7623, 0.3176, 0.1985], ["H", "2a", 0.9624, 0.2242, 0.3829]], "relaxed_in": "r²SCAN+rVV10", "starting_structure": "a measured one from the Crystallography Open Database"}}, "values": {"exfoliation_energy_meV_per_Å2": null, "layer_band_gap_eV": null, "layer_spacing_in_the_crystal_Å": 9.27, "shortest_contact_between_layers_Å": 2.33}, "ground_state": {"method": "r²SCAN+rVV10", "program": "dft", "energy_above_hull_meV_per_atom": 212, "magnetic_order": "ferromagnetic", "kind_of_order_is_decided_in_this_method": false}, "notes_on_the_results": {"notes": ["The state of the free layer is in doubt, since its cell was still changing at our limit on its steps. So the relaxed layer's figures are unreliable, and none is given as a value. Its structure is given as its runs left it.", "The layer changes its shape when it's freed, with atoms moving by up to 3.7 Å.", "The edges of the layer's gap belong to opposite spins.", "Where the edges lie is less sure than the gap, since other valleys may come close.", "In HSE06, by the DFT code, at the same positions and without spin–orbit coupling, the layer's gap is 3.16 eV. The crystal's gap in HSE06 is 3.34 eV.", "The remaining notes are on the crystal's structure and ground state.", "The magnetic order is undecided, since the lowest states are too close to rank with confidence. The spins lie 7.5 Å or more apart and hardly couple, so they would be paramagnetic at all but the lowest temperatures."]}, "run_times": {"this_property": ["r²SCAN+rVV10 single point, 5 runs (72 atoms, spin-polarised): from 32 s (3×3×3 k-mesh) to 54 s (6 k-points, cell with vacuum) on 16 vCPUs (AMD EPYC), summing to 3.8 min.", "r²SCAN+rVV10 relaxation in a fixed cell, 12 runs (72 atoms, 9 k-points, spin-polarised, cell with vacuum): from 2.3 min (10 steps) to 4.8 min (20 steps) on 16 vCPUs (AMD EPYC), summing to 41 min.", "r²SCAN+rVV10 single point with band energies, 2 runs (72 atoms, 6 k-points, spin-polarised, cell with vacuum): 3.9 min (bands at 39 k-points) and 4.8 min (bands at 41 k-points) on 16 vCPUs (AMD EPYC).", "HSE06 single point with band energies, 2 runs (72 atoms, bands at 2 k-points, spin-polarised): 90 s (12 k-points) and 3.3 min (4 k-points, cell with vacuum) on 32 vCPUs (AMD EPYC).", "Together these used 17 vCPU-hours."]}}